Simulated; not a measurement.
{"formula": "CuPuF6", "space_group": "P-1", "property": "relaxed structure and formation energy", "method": {"name": "r²SCAN+U (U = 1 eV on Pu)", "program": "dft", "known_error": "On 18 oxides and halides of Np and Pu in our tests, each left out of the fit of its elements' energies, it missed measured formation enthalpies by 0.04 eV per atom on average, but, partly against estimated enthalpies, it put some halides 0.05 to 0.27 too low."}, "notes": ["DFT took every step of the relaxation. No distortion of lower symmetry was looked for, except any that an order of spins or orbitals brings, so the crystal may be unstable against one.", "The values with spin–orbit coupling rest on a further run, with no atom moved and the spins started along c. All the others leave it out.", "The hull is built from a list of measured and predicted phases of these elements, in the same method. Most of those were relaxed by a learned potential and then loosely by DFT, which in a few left the potential's cell as it was.", "The energies of the metals with a U, and of O₂, F₂ and Cl₂, each have a shift that is fitted to measured formation enthalpies.", "The density takes Pu's mass number as 244.", "A label such as F1 counts that element's sites, in the structure's order.", "The formation energy is relative to fcc Cu, Pu's fitted energy and F₂'s fitted energy.", "The moments on plutonium are the spins alone, without the orbital moment, which opposes the spin and is usually as large or larger. The real moments on plutonium, and their order, may be quite different, or they may vanish.", "Plutonium has no stable isotope, so this crystal is radioactive.", "Its gap is called direct or indirect in the zone of the magnetic cell, which is twice as large as the crystal's primitive cell and folds its bands.", "The formation energy isn't corrected for spin–orbit coupling.", "r²SCAN+U can choose the wrong magnetic order, or give one to a crystal that really has none."], "caution": "Some of these results are doubtful; see the notes after them.", "values": {"formation_energy_eV_per_atom": -3.047, "energy_above_hull_meV_per_atom": 77, "band_gap_eV": 1.25, "gap_is_direct": false, "least_direct_gap_eV": 1.27, "density_g_per_cm3": 5.9, "volume_Å3_per_atom": 14.84, "magnetic_order": "antiferromagnetic", "kind_of_order_is_decided_in_this_method": false, "net_moment_μB_per_formula_unit": 0.0, "band_gap_with_spin_orbit_eV": 1.27, "dimensions_of_bonding": 3, "is_polar": false, "nearest_neighbours_Å": {"Cu–F": 1.91, "Pu–F": 2.12}, "neighbours": {"Cu": "6 F (2 at 1.91, 2 at 1.92 and 2 at 2.22 Å) [CuF₆ octahedron, uneven bonds, angles 86 to 94°]", "Pu": "6 F (2 at 2.12 and 4 at 2.20 Å) [PuF₆ octahedron, angles 86 to 94°]", "F1": "1 Pu at 2.12 Å and 1 Cu at 2.22 Å", "F2": "1 Cu at 1.91 Å and 1 Pu at 2.20 Å", "F3": "1 Cu at 1.92 Å and 1 Pu at 2.20 Å"}, "shortest_distances_of_other_pairs_Å": {"Cu–Pu": 3.86}, "lowest_mixture_of_other_formulas": [{"formula": "PuF4", "space_group": "C2/c", "share_of_atoms": 0.625, "formation_energy_eV_per_atom": -3.89, "structure_is_from": "the Materials Project"}, {"formula": "CuF2", "space_group": "P2_1/c", "share_of_atoms": 0.375, "formation_energy_eV_per_atom": -1.847, "structure_is_from": "the Materials Project"}], "energy_above_that_mixture_meV_per_atom": 77, "lower_form_from_a_second_start": {"space_group": "P-1", "cell": {"a": 5.061, "b": 5.313, "c": 5.728, "alpha": 67.02, "beta": 65.67, "gamma": 59.78}, "sites": [["Cu", "1a", 0, 0, 0], ["Pu", "1h", 0.5, 0.5, 0.5], ["F", "2i", 0.102, 0.4, 0.7448], ["F", "2i", 0.2353, 0.8984, 0.2375], ["F", "2i", 0.3728, 0.7666, 0.7724]]}}, "structure": {"cell": {"a": 5.186, "b": 5.321, "c": 5.585, "alpha": 65.83, "beta": 65.51, "gamma": 61.39}, "sites": [["Cu", "1a", 0, 0, 0], ["Pu", "1h", 0.5, 0.5, 0.5], ["F", "2i", 0.1008, 0.4068, 0.7431], ["F", "2i", 0.2311, 0.898, 0.2412], ["F", "2i", 0.3586, 0.7821, 0.7654]], "relaxed_in": "r²SCAN+U (U = 1 eV on Pu)", "before_relaxation": {"source": "a calculated one from the Open Quantum Materials Database", "left_out_as_compressed": true, "compared_with": "the relaxed cell, which is over 3% larger"}}, "notes_on_the_results": {"notes": ["A second start reached a lower form with another magnetic state, so the kind of order isn't decided.", "The crystal's relaxation began in space group R-3 with 8 atoms in the primitive cell, and didn't keep that symmetry.", "Through its 6 F, Cu shares corners with 6 Pu. Through its 6 F, Pu shares corners with 6 Cu.", "Started from a learned potential's guess instead, DFT relaxes the crystal into another form, with space group P-1 and 14.74 Å³ per atom, which is 3 meV per atom lower. That form is ferrimagnetic, with moments of up to 3.46 μB within atomic spheres.", "Neighbours in that form: Cu has 6 F (4 at 1.92 and 2 at 2.23 Å) [CuF₆ octahedron, uneven bonds, angles 85 to 95°]. Pu has 6 F (2 at 2.11 and 4 at 2.20 Å) [PuF₆ octahedron, angles 85 to 95°]. F1 has 1 Pu at 2.11 Å and 1 Cu at 2.23 Å. F2 has 1 Cu at 1.92 Å and 1 Pu at 2.20 Å. F3 has 1 Cu at 1.92 Å and 1 Pu at 2.20 Å. The shortest Cu–Pu distance is 3.86 Å.", "The other values and the later notes are of the crystal, and not of that form.", "No other structure of this formula was found to lie lower.", "Occupations of the f shells' natural orbitals, out of 1 for each spin, with U = 1 eV on Pu: Pu, majority 0.99 × 3, 0.98, 0.17, 0.11, 0.06 and minority 0.12, 0.09, 0.08, 0.04 × 2, 0.03, 0.00. These 5f orbitals are found without spin–orbit coupling, which would mix them, so the real states are combinations of them.", "The electrons with a U may settle in several states, and this is the lowest that a search found in this cell. The orbitals with a U have less symmetry than the starting structure, and the atoms were free to follow. An order of f orbitals can distort a crystal far more here than it really does.", "The crystal has moments on Cu, which has no U, and in our tests on such compounds the gap in r²SCAN+U was typically a third of HSE06's."]}, "run_times": {"relaxation_and_ground_state": ["The learned potential PET-OMat, first guess at the structure, which DFT may not use (8 atoms): 8 s on 4 vCPUs (Intel Xeon).", "r²SCAN+U single point, 44 runs (spin-polarised): from 28 s (8 atoms, 48 k-points, light settings) to 4.8 min (8 atoms, 4×4×4 k-mesh) on 4 vCPUs (Intel Xeon), summing to 75 min.", "r²SCAN+U single point, 6 runs (spin-polarised): from 26 s (32 atoms, 15 k-points, light settings) to 4.8 min (16 atoms, 196 k-points) on 16 vCPUs, summing to 12 min.", "r²SCAN+U search for the lowest filling of the orbitals, 6 runs (spin-polarised, light settings): from 40 s (8 atoms, 3×3×3 k-mesh) to 2.9 min (8 atoms, 25 k-points) on 4 vCPUs (Intel Xeon), summing to 10 min.", "r²SCAN+U relaxation, 7 runs (spin-polarised): from 36 s (8 atoms, 100 k-points, 2 steps) to 18 min (16 atoms, 196 k-points, 8 steps) on 16 vCPUs, summing to 35 min.", "r²SCAN+U relaxation (8 atoms, 98 k-points, spin-polarised, 16 steps): 16 min on 4 vCPUs (Intel Xeon).", "r²SCAN+U single point with band energies, 3 runs (16 atoms, spin-polarised): from 40 s (30 k-points, bands at 12 k-points) to 3.8 min (196 k-points, bands at 36 k-points) on 16 vCPUs (Intel Xeon), summing to 7.6 min.", "r²SCAN+U+SOC single point with band energies (16 atoms, 30 k-points, bands at 12 k-points): 4.8 min on 16 vCPUs (Intel Xeon).", "Together these used 23 vCPU-hours."]}}